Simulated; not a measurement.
{"subject": "Diffusion of one Nb adatom on Ag(110)", "series": ["Adatoms on Ag(110), in which the adatom changes", "Nb adatoms on metals' fcc (110) faces, in which the substrate's metal changes"], "substrate": "The cell has Ag₈₄ and one adatom, in 11.53 × 12.23 Å at 90°, and is 24.1 Å high. It was cut from the fcc crystal (a = 4.077 Å in r²SCAN+rVV10), with close-packed rows along x, and its lowest 36 atoms are held. The clean slab was relaxed in each semilocal method, also from one random shake, which found nothing lower by over 0.02 eV. No other reconstruction was tried, whatever the real face does.", "method": {"r²SCAN+rVV10": "Plane-wave PAW in the DFT code, with a cutoff of 450 eV (the middle of a smooth one), 3 × 3 k-points centred on Γ, Gaussian smearing of 0.15 eV extrapolated to zero, and a dipole correction. Spin is collinear, with a free moment. Each site and saddle is converged to 0.03 eV/Å on DFT's own forces, and each saddle's DFT curvature along its path is negative or nearly zero, unless a doubt says otherwise. Forces had an SCF tolerance of 1e-6 eV an atom, which is looser than the default. Each energy had the default, and the program's search for lower electronic states.", "PBEsol": "Converged in the same way at its own lattice constant (-0.6%), with a cutoff of 420 eV. r²SCAN+rVV10's points didn't give its barriers, so it had a search of its own, from those paths.", "RPBE": "Converged in the same way at its own lattice constant (+3.3%), with a cutoff of 420 eV. Its points began at r²SCAN+rVV10's, and it had no search of its own for other sites or paths.", "search": "The learned potential PET-MAD-S v1.6.0 and then PET-OMat-S v1.0.0, corrected to this case's 21 r²SCAN+rVV10 points, proposed the structures. From 7 unlike places it found 1 site and traced 2 paths between sites, and 2 exchanges with one surface atom, of which DFT followed the lowest if it came within about 0.6 eV of the hops. Every energy here is DFT's, but which sites a saddle joins, and the stability of each point in other directions, rest on that corrected potential.", "left_out": "The energies have no zero-point or thermal part, and no spin–orbit coupling. The cell is neutral, and the surface has no defects but those named."}, "known_errors": ["Against 87 measured barriers on flat faces, mostly of metals, r²SCAN+rVV10's median error is 26% (0.08 eV), more often too high than too low, which misses our mark of 20%. Between cases that share an adatom or a substrate and differ by over 0.1 eV, it has the right order in 169 of 186 pairs, with a mean error of 47% of the mean difference. The measurements have errors too, and those of different laboratories sometimes differ severalfold. On the 67 that all three have, the median errors are 25% in r²SCAN+rVV10, 26% in PBEsol and 19% in RPBE.", "Against 26 measured adsorption energies of metal atoms, nearly all on metals, r²SCAN+rVV10's median error is 26% (0.53 eV; always guessing the measured median gives 15%), and it binds too strongly in 21. That misses our mark of 10%.", "A harder search from other starts, begun on another potential, was made for 24 random cases of this sort. It changed none of 31 barriers by over 0.03 eV, and 2 more had a value in only one of the searches. Rearranged structures are only met by chance, and it met one over 0.1 eV below the usual search's lowest in 1 of those cases. In one its lowest site was 1.6 eV (20%) higher.", "In 15 random cases on flat metals, two more layers with a finer k-mesh and more vacuum changed barriers by a mean of 0.01 eV (2% of their mean size) and at most 0.03 eV, and adsorption energies by a mean of 0.04 eV (1% or less of their mean size) and at most 0.14 eV. In 1 case the larger cell gave no barrier. In one more the two cells' lowest sites were unlike structures, 2.8 eV apart.", "In 11 random cases on flat metals, a wider cell changed barriers by a mean of 0.01 eV (3% of their mean size) and at most 0.07 eV, and adsorption energies by a mean of 0.04 eV (1% of their mean size) and at most 0.11 eV. In one more the two cells' lowest sites were unlike structures, 1.1 eV apart."], "meanings": "An adsorption energy is from the clean slab and the free atom, and is negative where the atom binds. A barrier for hopping is the highest saddle on the lowest route that was found from the adatom's lowest site to a copy of it, less that site's energy. A structure counts as rearranged, and not as a site, if an atom of the slab has left its place, or if the adatom lies over 2 Å below where it would touch the slab from above (by covalent radii). In an exchange the adatom takes a surface atom's place, and that atom becomes the adatom. Its barrier also counts from the lowest site.", "doubts": ["Some of these results are doubtful; see the notes after them."], "energies_eV": {"barrier for hopping, in the easiest direction": {"r²SCAN+rVV10": 0.24, "PBEsol": 0.262, "RPBE": 0.218}, "barrier for hopping, in any other direction": {"r²SCAN+rVV10": 1.43, "PBEsol": 1.702, "RPBE": 1.328}, "barrier for exchange with a surface atom": {"r²SCAN+rVV10": 0.175, "PBEsol": 0.171, "RPBE": 0.108}, "adsorption energy": {"r²SCAN+rVV10": -3.336, "PBEsol": -4.007, "RPBE": -2.86}, "adsorption energy in the rearranged structure": {"r²SCAN+rVV10": -3.896}}, "agreement_between_methods": ["The barrier for hopping spans 0.044 eV among these 3 methods, or 18% of their mean size.", "The adsorption energy spans 1.147 eV among these 3 methods, or 34% of their mean size.", "Of the easiest hop and exchange, exchange is lower in r²SCAN+rVV10, PBEsol and RPBE.", "They agree on the sign of each energy that more than one of them gives."], "rates_per_second": {"about": "At 25, 100, 250 and 400 °C, for crossing one copy of that saddle from the site that its barrier counts from, by transition-state theory with no tunnelling or recrossing. Every method takes r²SCAN+rVV10's prefactors, which treat the adatom alone, on a held slab, as a quantum harmonic oscillator. The prefactors haven't been checked against measurements, and an error of 0.1 eV in a barrier changes a rate 49-fold at 25 °C and 5.6-fold at 400 °C.", "hopping, in the easiest direction": {"prefactor": "1.8e12, 1.8e12, 1.8e12, 1.8e12 (from vibrations of 2.1, 3.4 and 3.7 THz at the site, and 3.6 and 4.2 THz across the saddle)", "r²SCAN+rVV10": "1.6e8, 1.0e9, 8.6e9, 2.8e10", "PBEsol": "6.6e7, 5.1e8, 5.3e9, 1.9e10", "RPBE": "3.6e8, 2.0e9, 1.4e10, 4.1e10", "fastest_over_slowest": "5.5, 3.9, 2.7, 2.1"}, "hopping, in any other direction": {"prefactor": "3.1e12, 3.1e12, 3.1e12, 3.1e12 (from vibrations of 2.1, 3.4 and 3.7 THz at the site, and 2.4 and 3.6 THz across the saddle)", "r²SCAN+rVV10": "2.1e-12, 1.5e-7, 5.2e-2, 6.1e1", "PBEsol": "5.3e-17, 3.2e-11, 1.2e-4, 5.6e-1", "RPBE": "1.1e-10, 3.6e-6, 5.0e-1, 3.5e2", "fastest_over_slowest": "2.1e6, 1.1e5, 4.0e3, 6.3e2"}, "exchange with a surface atom": {"prefactor": "1.8e12, 1.8e12, 1.8e12, 1.8e12 (assumed to be that for hopping in the easiest direction, so these rates may be tenfold off or more)", "note": "The barrier is under 3 kT from 250 °C in RPBE, and from 400 °C in PBEsol. The motion is then no longer by separate hops, and the rate is only a scale.", "r²SCAN+rVV10": "1.9e9, 7.7e9, 3.6e10, 8.7e10", "PBEsol": "2.3e9, 8.7e9, 4.0e10, 9.3e10", "RPBE": "2.6e10, 6.1e10, 1.6e11, 2.7e11", "fastest_over_slowest": "14, 8, 4.4, 3.2"}}, "routes_in_r²SCAN+rVV10": {"barrier for hopping, in the easiest direction": "The route runs along the close-packed rows. On the corrected potential the route has 1 move, of 2.9 Å, and advances by (-2.9, 0.0) Å.", "barrier for hopping, in any other direction": "The route runs across the close-packed rows. On the corrected potential the route has 1 move, of 4.1 Å, and advances by (0.0, -4.1) Å.", "barrier for exchange with a surface atom": "On the corrected potential the Ag atom that is pushed out ends 5.0 Å from where the adatom was, across the close-packed rows."}, "sites_and_saddles_in_r²SCAN+rVV10": {"lowest site": {"place": "a hollow of the trough", "nearest_neighbours_A": "1 Ag at 2.81, 1 Ag at 2.85, 1 Ag at 2.86, 2 Ag at 2.87", "height_over_the_clean_slab's_outermost_atom_A": 1.35, "most_displaced_atom_of_the_slab": "Ag, by 0.14 Å", "adatom's_Bader_charge_e": 0.65, "adatom's_Hirshfeld_moment_muB": 3.13, "cell's_moment_muB": 3.59, "change_in_the_work_function_eV": -0.28, "atoms_around_the_adatom_A": "Nb 0.00 0.00 0.00; Ag 0.04 0.00 -2.81; Ag -1.41 -2.09 -1.34; Ag -1.41 2.09 -1.34; Ag 1.47 -2.07 -1.33; Ag 1.47 2.08 -1.34; Ag -2.83 0.00 -2.63; Ag 2.91 0.00 -2.64"}, "saddle of the hop in the easiest direction": {"energy_over_the_lowest_site_eV": 0.24, "place": "a long bridge, in the trough", "nearest_neighbours_A": "2 Ag at 2.69, 1 Ag at 2.93, 1 Ag at 2.94", "height_over_the_clean_slab's_outermost_atom_A": 1.27, "most_displaced_atom_of_the_slab": "Ag, by 0.32 Å", "adatom's_Bader_charge_e": 0.64, "adatom's_Hirshfeld_moment_muB": 3.11, "cell's_moment_muB": 3.56, "change_in_the_work_function_eV": -0.25, "adatom's_rough_share_of_the_motion_along_the_path": 0.82, "atoms_around_the_adatom_A": "Nb 0.00 0.00 0.00; Ag 0.01 2.36 -1.30; Ag 0.00 -2.36 -1.30; Ag -1.40 0.00 -2.58; Ag 1.41 0.00 -2.58; Ag -2.80 2.01 -1.22; Ag -2.80 -2.01 -1.22; Ag 2.81 2.01 -1.22; Ag 2.81 -2.01 -1.22"}, "saddle of the hop in another direction": {"energy_over_the_lowest_site_eV": 1.43, "place": "a short bridge, on a row", "nearest_neighbours_A": "2 Ag at 2.72", "height_over_the_clean_slab's_outermost_atom_A": 2.19, "most_displaced_atom_of_the_slab": "Ag, by 0.11 Å", "adatom's_Bader_charge_e": 0.44, "adatom's_Hirshfeld_moment_muB": 3.81, "cell's_moment_muB": 4.23, "change_in_the_work_function_eV": -0.44, "adatom's_rough_share_of_the_motion_along_the_path": 0.96, "atoms_around_the_adatom_A": "Nb 0.00 0.00 0.00; Ag -1.54 0.01 -2.24; Ag 1.54 0.01 -2.24; Ag 0.00 -2.01 -3.48; Ag 0.00 2.03 -3.49; Ag 1.44 -4.06 -2.18; Ag -1.44 -4.06 -2.18; Ag -1.44 4.07 -2.18; Ag 1.44 4.07 -2.18; Ag 4.35 0.01 -2.19; Ag -4.35 0.01 -2.19"}, "saddle of the exchange": {"energy_over_the_lowest_site_eV": 0.175, "nearest_neighbours_A": "2 Ag at 2.76, 1 Ag at 2.77, 1 Ag at 2.95, 1 Ag at 3.03, 1 Ag at 3.25", "height_over_the_clean_slab's_outermost_atom_A": 1.09, "most_displaced_atom_of_the_slab": "Ag, by 0.90 Å, with its neighbours 1 Ag at 2.70, 1 Ag at 2.72, 1 Nb at 2.76, 1 Ag at 2.86, 1 Ag at 2.95 Å", "adatom's_Bader_charge_e": 0.7, "adatom's_Hirshfeld_moment_muB": 2.97, "cell's_moment_muB": 3.47, "change_in_the_work_function_eV": -0.15, "adatom's_rough_share_of_the_motion_along_the_path": 0.35, "atoms_around_the_adatom_A": "Nb 0.00 0.00 0.00; Ag 0.85 0.27 -2.61; Ag -0.68 -2.59 -0.67; Ag -0.67 2.45 -1.10; Ag 2.12 -1.75 -1.07; Ag -1.98 0.21 -2.29; Ag 2.17 2.19 -1.04; Ag -3.42 -1.84 -1.04"}, "end of the exchange": {"nearest_neighbours_A": "1 Ag at 2.85, 1 Ag at 2.86, 1 Ag at 2.87, 2 Ag at 2.88, 2 Ag at 2.90, 1 Ag at 2.93", "height_over_the_clean_slab's_outermost_atom_A": 0.04, "most_displaced_atom_of_the_slab": "Ag, by 2.89 Å, with its neighbours 1 Ag at 2.74, 1 Ag at 2.78, 1 Ag at 2.79, 1 Ag at 2.84, 1 Nb at 2.86 Å", "place": "in the place of the atom that it pushed out", "adatom's_Bader_charge_e": 0.89, "adatom's_Hirshfeld_moment_muB": 2.47, "cell's_moment_muB": 3.06, "change_in_the_work_function_eV": -0.04, "atoms_around_the_adatom_A": "Nb 0.00 0.00 0.00; Ag 1.45 -2.02 -1.39; Ag -1.60 -2.01 1.26; Ag 1.44 2.08 -1.37; Ag -1.45 2.07 -1.37; Ag -0.01 0.04 -2.88; Ag 2.90 0.02 -0.04; Ag -1.46 -2.03 -1.48; Ag -2.93 0.08 0.01; Ag -0.02 -4.01 0.01; Ag 2.87 0.03 -2.86; Ag -2.90 0.04 -2.86; Ag -0.01 4.08 -0.04"}}, "in_the_other_searches": {"PBEsol": {"lowest site": {"place": "a hollow of the trough", "nearest_neighbours_A": "1 Ag at 2.72, 4 Ag at 2.80", "size_of_the_adatom's_moment_muB": 2.64}, "saddle of the easiest hop": {"place": "a long bridge, in the trough", "nearest_neighbours_A": "2 Ag at 2.63, 2 Ag at 2.83", "size_of_the_adatom's_moment_muB": 2.57}}}, "clean_surface": {"work_function_eV": {"r²SCAN+rVV10": 4.19, "PBEsol": 4.29, "RPBE": 3.98}, "top_layer's_d_band_centre_from_the_Fermi_level_eV": {"r²SCAN+rVV10": {"Ag": -4.32}}}, "free_atom": {"moment_muB": {"r²SCAN+rVV10": 5.0, "PBEsol": 5.0, "RPBE": 5.0}, "has_fractional_occupations_in": ["PBEsol"]}, "notes_on_the_results": {"doubts": ["The search met a structure in which the atom has gone beneath the surface, or displaced or reacted with its atoms, and which is 0.56 eV lower in r²SCAN+rVV10 and 0.79 eV lower in PBEsol. So any barriers are those of a metastable adatom. In r²SCAN+rVV10 that structure is the exchange's end."]}, "run_times": ["r²SCAN+rVV10 relaxation of a bulk metal in the DFT code (1 atoms): 8 s on 8 vCPUs (AMD EPYC).", "r²SCAN+rVV10 relaxation of a clean slab (84 atoms): 518 s on 16 vCPUs (AMD EPYC).", "search for sites and paths on the learned potential PET-MAD-S v1.6.0 (85 atoms): 412 s on 8 vCPUs (Intel Xeon).", "r²SCAN+rVV10 single points that steer the search in the DFT code, 6 runs (85 atoms): 16 to 31 s each on one H100.", "search for sites and paths on the learned potential PET-OMat-S v1.0.0, corrected to the DFT points so far, 6 runs (85 atoms): 153 to 240 s each on 8 vCPUs (AMD EPYC, Intel Xeon).", "r²SCAN+rVV10 points that settle a minimum, and its search for lower states, in the DFT code, 2 runs (85 atoms): 43 to 50 s each on one H100.", "r²SCAN+rVV10 points that settle a saddle, and its search for lower states, in the DFT code, 3 runs (85 atoms): 58 to 80 s each on one H100.", "r²SCAN+rVV10 single point of a clean slab, with the search for lower states, in the DFT code (84 atoms): 584 s on 16 vCPUs (AMD EPYC).", "r²SCAN+rVV10 states of a free atom in the DFT code (1 atoms): 89 s on 8 vCPUs (AMD EPYC).", "r²SCAN+rVV10 single points for the adatom's vibrations in the DFT code, 3 runs (85 atoms): 48 to 96 s each on one H100.", "PBEsol relaxation of a bulk metal in the DFT code (1 atoms): 8 s on 8 vCPUs (AMD EPYC).", "PBEsol relaxation of a clean slab, 2 runs (84 atoms): 24 to 316 s each on 16 vCPUs (AMD EPYC).", "PBEsol single point of a clean slab, with the search for lower states, in the DFT code (84 atoms): 492 s on 16 vCPUs (AMD EPYC).", "PBEsol states of a free atom in the DFT code (1 atoms): 28 s on 8 vCPUs (AMD EPYC).", "PBEsol points that settle a minimum, and its search for lower states, in the DFT code, 2 runs (85 atoms): 37 to 44 s each on one H100.", "PBEsol points that settle a saddle, and its search for lower states, in the DFT code, 4 runs (85 atoms): 43 to 86 s each on one H100.", "PBEsol single points that steer the search in the DFT code (85 atoms): 21 s on one H100.", "RPBE relaxation of a bulk metal in the DFT code (1 atoms): 8 s on 8 vCPUs (AMD EPYC).", "RPBE relaxation of a clean slab, 2 runs (84 atoms): 24 to 328 s each on 16 vCPUs (AMD EPYC).", "RPBE single point of a clean slab, with the search for lower states, in the DFT code (84 atoms): 362 s on 16 vCPUs (AMD EPYC).", "RPBE states of a free atom in the DFT code (1 atoms): 17 s on 8 vCPUs (AMD EPYC).", "RPBE points that settle a minimum, and its search for lower states, in the DFT code (85 atoms): 31 s on one H100.", "RPBE points that settle a saddle, and its search for lower states, in the DFT code, 3 runs (85 atoms): 39 to 51 s each on one H100."]}